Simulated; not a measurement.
{"formula": "V4W3Ru2", "space_group": "P-3m1", "property": "relaxed structure and formation energy", "method": {"name": "r²SCAN", "program": "our DFT code", "known_error": "On alloys and other crystals with few anions or none in our tests, it missed measured formation enthalpies by 0.05 eV per atom and volumes by 1.5% on average. Its competing phases and elements may have used any of our builds. Put on one zero, their energies agreed within 0.13 meV per atom in nine of ten, but about one magnetic run in fifty ended in another state."}, "notes": ["A learned potential took the relaxation's first steps, and DFT finished it. No distortion of lower symmetry was looked for, except any that an order of spins or orbitals brings, so the crystal may be unstable against one.", "The values with spin–orbit coupling rest on a further run, with no atom moved. All the others leave it out. In our tests on six compounds, our DFT code and VASP differed by 0.01 eV per atom on average in the coupling's effect on the formation energy.", "The hull is built from a list of measured and predicted phases of these elements, in the same method. Most of those were relaxed by a learned potential and then loosely by DFT, which in a few left the potential's cell as it was.", "In our tests the cohesive energies of 22 transition metals missed by 0.4 eV per atom on average, and a compound carries its elements' errors in proportion.", "The states at the Fermi level are averaged over about 0.1 eV.", "A label such as V1 counts that element's sites, in the structure's order.", "The formation energy is relative to bcc V, bcc W and hcp Ru.", "Our list of phases has no other structure of this formula, so none was compared."], "structure": {"cell": {"a": 4.302, "c": 7.93}, "sites": [["V", "2c", 0, 0, 0.3307], ["V", "2d", "1/3", "2/3", 0.107], ["W", "1a", 0, 0, 0], ["W", "2d", "1/3", "2/3", 0.442], ["Ru", "2d", "1/3", "2/3", 0.782]], "relaxed_in": "r²SCAN", "before_relaxation": {"source": "a calculated one from the Alexandria database", "space_group": "P-3m1", "cell": {"a": 4.334, "c": 7.972}, "sites": [["V", "2c", 0, 0, 0.3309], ["V", "2d", "1/3", "2/3", 0.1068], ["W", "1a", 0, 0, 0], ["W", "2d", "1/3", "2/3", 0.4424], ["Ru", "2d", "1/3", "2/3", 0.782]]}}, "values": {"formation_energy_eV_per_atom": -0.191, "energy_above_hull_meV_per_atom": 59, "cohesive_energy_eV_per_atom": 6.32, "band_gap_eV": 0.0, "states_at_fermi_level_per_eV_per_atom": 0.59, "unenhanced_sommerfeld_coefficient_mJ_per_K2_per_mol_of_atoms": 1.4, "density_g_per_cm3": 12.51, "volume_Å3_per_atom": 14.12, "magnetic_order": "none", "formation_energy_with_spin_orbit_eV_per_atom": -0.181, "band_gap_with_spin_orbit_eV": 0.0, "states_at_fermi_level_with_spin_orbit_per_eV_per_atom": 0.58, "dimensions_of_bonding": 3, "is_polar": false, "nearest_neighbours_Å": {"V–Ru": 2.58, "V–W": 2.62}, "neighbours": {"V1": "7 W (1 at 2.62, 3 at 2.64 and 3 at 3.07 Å), 3 Ru at 2.64 Å and 4 V (1 at 2.69 and 3 at 3.05 Å)", "V2": "4 Ru (1 at 2.58 and 3 at 2.64 Å), 4 W (3 at 2.62 and 1 at 2.66 Å) and 6 V (3 at 3.01 and 3 at 3.05 Å)", "W1": "8 V at 2.62 Å and 6 Ru at 3.03 Å", "W2": "7 V (3 at 2.64, 1 at 2.66 and 3 at 3.07 Å), 3 W at 2.65 Å and 4 Ru (1 at 2.70 and 3 at 3.05 Å)", "Ru": "7 V (1 at 2.58 and 6 at 2.64 Å) and 7 W (1 at 2.70, 3 at 3.03 and 3 at 3.05 Å)"}, "lowest_mixture_of_other_formulas": [{"formula": "V5Ru3", "space_group": "Cmmm", "share_of_atoms": 0.381, "formation_energy_eV_per_atom": -0.367, "structure_is_from": "Alexandria"}, {"formula": "VW7", "space_group": "P4/mmm", "share_of_atoms": 0.381, "formation_energy_eV_per_atom": -0.056, "structure_is_from": "OQMD"}, {"formula": "V2Ru", "space_group": "I4/mmm", "share_of_atoms": 0.238, "formation_energy_eV_per_atom": -0.374, "structure_is_from": "OQMD"}], "energy_above_that_mixture_meV_per_atom": 59}, "notes_on_the_results": {"notes": ["No lower state came from starting with parallel or opposed spins."]}, "run_times": {"relaxation_and_ground_state": ["The learned potential PET-OMat, first guess at the structure, which DFT may not use (9 atoms): 13 s on 4 vCPUs (AMD EPYC).", "Our DFT code, r²SCAN single point, 10 runs (9 atoms): from 8 s (320 k-points, light settings) to 20 s (320 k-points, spin-polarised, light settings) on 4 vCPUs (AMD EPYC), summing to 2.3 min.", "Our DFT code, r²SCAN single point, 2 runs (18 atoms, 192 k-points, spin-polarised, light settings): 11 to 16 s each on 16 vCPUs (AMD EPYC).", "Our DFT code, r²SCAN relaxation, 2 runs (9 atoms, 5 steps): 7 s (375 k-points) and 13 s (972 k-points) on 16 vCPUs (AMD EPYC).", "Our DFT code, r²SCAN single point with band energies (9 atoms, 405 k-points, bands at 202 k-points): 9 s on 16 vCPUs (AMD EPYC).", "Our DFT code, r²SCAN single point with density of states (9 atoms, 196 k-points, 1,568-point k-mesh for the density of states): 14 s on 4 vCPUs (AMD EPYC).", "Our DFT code, r²SCAN+SOC single point with density of states (9 atoms, 196 k-points, 1,568-point k-mesh for the density of states): 25 s on 16 vCPUs (AMD EPYC).", "Together these used 32 vCPU-minutes."]}}